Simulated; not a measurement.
{"formula": "Nb4V2Si5", "space_group": "Ibam", "property": "optical response and colour of a metal", "method": {"name": "r²SCAN", "program": "dft", "known_error": "In our tests on 21 metals, its reflectance near 633 nm missed the measured one by 4 percentage points in the median, but by 19 to 28 in copper, TiN and AuAl₂, and in an earlier test by 38 in VN."}, "notes": ["The spectrum is that of independent particles, without local fields or spin–orbit coupling. The free electrons' damping isn't calculated, but taken as 0.1 eV. The transitions between bands are smeared by 0.1 eV, and their lifetimes, which would smooth peaks and dips, are left out.", "A reflectance is a flat surface's at normal incidence, and the colour is that of its mirror reflection in daylight. They and ε are means over polarisations. The film is free-standing and has that mean ε, and the sunlight is AM1.5G. The sphere is far smaller than the wavelength, and a value for a range is a mean over photon energy.", "The lowest plasmon is taken as the first energy at which ε₁ rises through zero with an ε₂ under 2, or under 5 if that zero is sharp. The strongest peak of energy loss can lie far higher. Over 8 eV ε₁ often grazes zero, so the plasmon can be many eV wide, and another zero could have counted. Its energy hasn't been tested against measurement."], "structure": {"cell": {"a": 7.859, "b": 16.395, "c": 4.986}, "sites": [["Nb", "8j", 0.1143, 0.1436, 0], ["Nb", "8j", 0.2453, 0.4359, 0], ["V", "8g", 0, 0.3088, 0.25], ["Si", "4a", 0, 0, 0.25], ["Si", "8j", 0.0831, 0.5671, 0], ["Si", "8j", 0.2055, 0.7826, 0]], "relaxed_in": "r²SCAN", "starting_structure": "a calculated one from the Materials Project"}, "values": {"unscreened_plasma_energy_of_free_electrons_eV": 2.65, "least_unscreened_plasma_energy_over_polarisations_eV": 2.0, "polarisation_of_plasmon_and_onset": "along c", "lowest_plasmon_eV": 21.06, "interband_onset_eV": null, "reflectance_percent": {"450 nm": 49, "550 nm": 49, "633 nm": 50, "650 nm": 50}, "permittivity_at_633_nm": {"ε1": 4.0, "ε2": 19}, "interband_ε2": {"0.5 eV": 80, "0.75 eV": 53, "1 eV": 36, "1.25 eV": 31, "1.5 eV": 23, "2 eV": 19, "3 eV": 16, "5 eV": 10}, "colour_CIELAB": {"L*": 76, "a*": -1, "b*": 0, "C*": 1}, "sunlight_absorbed_by_an_opaque_piece_percent": 44, "daylight_through_a_10_nm_film_percent": 23, "width_of_hyperbolic_range_eV": 0.0, "absorption_of_a_small_sphere_in_water_um2_per_um3": {"400 to 700 nm": 12, "700 to 1350 nm": 5.3}, "mean_interband_ε2_from_800_to_2500_nm": 41}, "ground_state": {"method": "r²SCAN", "program": "dft", "energy_above_hull_meV_per_atom": 0, "magnetic_order": "none"}, "notes_on_the_results": {"notes": ["The free electrons' plasma energy is 2.65 eV (2.7 along a, 2.0 along b and 3.1 along c). The plasmon is given for light polarised along c, where the crystal conducts best. That polarisation's ε₁ first rises through zero at 1.59 eV, but with an ε₂ of 23 that is too damped to count as a plasmon. The lowest zero that is sharp, or has little loss, is the plasmon at 21.06 eV.", "Up to 8 eV, the mean ε₂ of the transitions between bands has a local peak of 12 at 7.0 eV. For light polarised along c, the ε₂ of the transitions between bands is already over 1 at 0.3 eV, the lowest energy that is looked at, so no onset is given. A clear window, in which it stays under 1 just above the plasmon, is looked for only where the plasmon lies under 5 eV.", "At 633 nm, depending on the polarisation, it reflects 51% along a, 46% along b and 52% along c, a contrast of 6 points.", "The absorption of a small sphere of it in water has no strong, clear peak between 0.5 and 5 eV, but rises to 42 μm² per μm³ by 5 eV. The sphere's plasmon needs ε₁ near −3.5 and a small ε₂.", "From 4.04 eV to 4.55 eV, ε₁ is negative for one polarisation and positive for another, and that is the widest of several such stretches. But to count as hyperbolic it has to be larger in size than ε₂ in both, and no such range is 0.05 eV wide. Within that stretch it comes nearest at 4.36 eV, where ε is −0.87 + 12i along a, 0.97 + 14i along b and 0.67 + 12i along c."]}, "run_times": {"this_property": ["r²SCAN single point with independent-particle optics (22 atoms, 192 k-points, 158 empty bands): 45 min on 16 vCPUs (AMD EPYC)."]}}